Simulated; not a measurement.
{"formula": "La2Zr2O5Se2", "space_group": "I4/mmm", "property": "effective masses", "method": {"name": "r²SCAN without spin–orbit coupling or phonons, as the bare bands' conductivity masses, averaged over each edge's carriers at 300 K", "program": "The DFT code and BoltzTraP2 26.3.1", "known_error": "In our tests against HSE06 with spin–orbit coupling, r²SCAN's mean masses were 8% off for the electrons of 12 semiconductors and 13% off for the holes of nine, which were mostly too light."}, "notes": ["A carrier's mass is the harmonic mean over directions.", "The distance to the next band is the least at one k-point, among the states within 0.1 eV of the edge.", "Values are capped at 50 mₑ. A heavier mass is only rough, and the interpolation's noise can make it far too light.", "Coordinates of k are in the reciprocal axes of the conventional cell.", "The remaining notes are on the crystal's structure and ground state.", "The gap in r²SCAN is typically 20 to 30% too narrow, by our tests."], "caution": "Some of these results are doubtful; see the notes after them.", "structure": {"cell": {"a": 4.078, "c": 24.887}, "sites": [["La", "4e", 0, 0, 0.3352], ["Zr", "4e", 0, 0, 0.0783], ["O", "2a", 0, 0, 0], ["O", "8g", 0, 0.5, 0.0995], ["Se", "4e", 0, 0, 0.2041]], "relaxed_in": "r²SCAN", "starting_structure": "a calculated one from the Alexandria database"}, "values": {"electron_mass_mₑ": 0.8, "electron_masses_by_direction_mₑ": {"in the ab plane": 0.53, "along c": "over 50"}, "electron_density_of_states_mass_mₑ": 2.1, "effective_density_of_conduction_states_at_300_K_per_cm3": 7.5e+19, "conduction_bottom_at": "Γ", "distance_to_the_next_conduction_band_eV": 0.01, "hole_mass_mₑ": 0.7, "hole_masses_by_direction_mₑ": {"in the ab plane": 0.47, "along c": "over 50"}, "hole_density_of_states_mass_mₑ": 2.3, "effective_density_of_valence_states_at_300_K_per_cm3": 9e+19, "valence_top_at": "Γ", "distance_to_the_next_valence_band_eV": 0.0}, "ground_state": {"method": "r²SCAN", "program": "dft", "energy_above_hull_meV_per_atom": 15, "magnetic_order": "none"}, "notes_on_the_results": {"notes": ["Electrons, whose edge lies at Γ: 0.53 mₑ in the ab plane and 380 along c, with a harmonic mean of 0.80. Their density-of-states mass, with all bands and valleys, is 2.08 mₑ. At the edge's own wavevector, the next band lies 0.03 eV higher. Among the states within 0.1 eV of the edge, that vertical distance falls to about 0.01 eV.", "Holes, whose edge lies at Γ: 0.47 mₑ in the ab plane and over 640 along c, with a harmonic mean of 0.70. Their density-of-states mass, with all bands and valleys, is 2.34 mₑ. Two bands meet at the edge.", "HSE06 puts the conduction bottom at zone-boundary point k = (0, 0, 1), so the electrons' masses may differ from these.", "HSE06 puts the valence top at zone-boundary point k = (0, 0, 1), so the holes' masses may differ from these."]}, "run_times": {"this_property": ["r²SCAN single point with band energies, 3 runs (11 atoms, 49 k-points): from 6 s (bands at 1 k-point) to 12 s (bands at 85 k-points) on 4 vCPUs (AMD EPYC), summing to 25 s.", "r²SCAN single point with band energies, 4 runs (11 atoms, 49 k-points): from 8 s (bands at 143 k-points) to 16 s (bands at 251 k-points) on 16 vCPUs (AMD EPYC), summing to 52 s.", "BoltzTraP2, band interpolation and Boltzmann transport (11 atoms, 6 bands, 486 irreducible k-points): 15 s on 4 vCPUs (AMD EPYC).", "Together these used 17 vCPU-minutes."]}}